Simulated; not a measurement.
{"formula": "Sr2CuGe", "space_group": "P2_1/m", "property": "orbital make-up of the electronic states", "method": {"name": "r²SCAN, with Löwdin's projections of the states", "program": "our DFT code", "known_error": "In our tests on 61 crystals, our DFT code and VASP agreed within 0.05 eV on a centre and 1 point on a share nine times in ten, but another choice of orbitals often changes a share by 10 to 60% of itself, and typically moves a centre by 0.1 eV, or by 0.3 for an early metal's d and 0.7 for a metal's p."}, "notes": ["Our DFT code projects the states on free atoms' orbitals, made orthogonal by Löwdin's method, and our own script averages over energy, so counts and shares are approximate.", "A shell's centre is the mean energy of the middle 80% of its filled states, over all its element's atoms, and its marks are the means around their 10% and 90% points. Its count includes its share of the bonds, so a formally empty shell has one too.", "Energies are from the Fermi level, and states are counted down to −12 eV, or −17 for Ge 4s and Ge 4p. A shell may have gaps between its marks, so its centre is a mean and needn't be a level. Weight in a distant band can pull a mark far out, and the centre too.", "Densities of states are of both spins, and are converged to about 5%, except beside narrow peaks and in dips. Those at the Fermi level are averaged over about 0.1 eV, so beside a steep edge they take in its tail.", "The rest of the states lies in shells that aren't named, such as most elements' outer s, or in no orbital, as between the atoms. Most metals' empty p shells aren't projected on, so their neighbours' counts and shares take in part of that weight.", "The empty d shell of Sr is projected on for the shares, and not for the counts.", "The d shell of Sr is wide enough to take in part of the neighbours' states, so its weight at the Fermi level can be too high."], "caution": "The crystal's structure or ground state is in some doubt; see the notes after the results.", "structure": {"cell": {"a": 6.279, "b": 4.433, "c": 8.921, "beta": 109.81}, "sites": [["Sr", "2e", 0.2064, 0.25, 0.4199], ["Sr", "2e", 0.7098, 0.25, 0.9407], ["Cu", "2e", 0.2003, 0.25, 0.7637], ["Ge", "2e", 0.6574, 0.25, 0.286]], "relaxed_in": "r²SCAN", "starting_structure": "a calculated one from the Alexandria database"}, "values": {"filled_shells": {"Cu 3d": {"electrons_per_atom": 9.8, "centre_eV": -2.92, "lower_mark_eV": -3.3, "upper_mark_eV": -2.3}, "Ge 4s": {"electrons_per_atom": 1.7, "centre_eV": -8.15, "lower_mark_eV": -8.6, "upper_mark_eV": -4.5}, "Ge 4p": {"electrons_per_atom": 4.1, "centre_eV": -1.78, "lower_mark_eV": -3.7, "upper_mark_eV": -0.5}}, "states_at_the_fermi_level_per_eV_per_atom": 0.42, "mean_states_per_eV_per_atom_in_ranges_from_the_fermi_level": {"−1.5 to 0 eV": 0.6, "−0.3 to 0 eV": 0.55, "0 to 0.3 eV": 0.46, "0 to 1.5 eV": 0.66}, "shares_at_the_fermi_level_percent": {"Sr 4d": 48, "Ge 4p": 25, "Cu 3d": 3, "Ge 4s": 1, "the rest": 23}, "states_at_the_fermi_level_per_eV_per_atom_of_its_element": {"Sr 4d": 0.4, "Cu 3d": 0.058, "Ge 4s": 0.019, "Ge 4p": 0.42}}, "ground_state": {"method": "r²SCAN", "program": "our DFT code", "energy_above_hull_meV_per_atom": 95, "magnetic_order": "ferromagnetic", "kind_of_order_is_decided_in_this_method": false}, "notes_on_the_results": {"notes": ["Within 1.5 eV of the Fermi level the density of states, per eV and atom and averaged over about 0.1 eV, is highest (0.94) at +0.90 eV. Within 1.5 eV of the Fermi level it is lowest (0.36) at +0.45 eV.", "The remaining notes are on the crystal's structure and ground state.", "The magnetic order is undecided, since no order with opposed spins was tried. DFT often gives a metal weak moments that the real one lacks, so this one's may not be real."]}, "run_times": {"this_property": ["Our DFT code, r²SCAN single point with density of states, 2 runs (8 atoms, 240 k-points, 1,320-point k-mesh for the density of states, spin-polarised): 70 s to 1.9 min each on 16 vCPUs (AMD EPYC).", "Of these, the runs added for the analysis of the shells (methods run: r²SCAN) used 30 vCPU-minutes.", "Of these, the runs added for the analysis of the Fermi level (methods run: r²SCAN) used 19 vCPU-minutes.", "A calculation may also rest on runs that weren't added for it."]}}